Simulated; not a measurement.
{"formula": "Cr5NiRh6", "space_group": "Immm", "property": "electric field gradients and quadrupole couplings", "method": {"name": "r²SCAN", "program": "our DFT code", "known_error": "In our tests on 74 crystals, none a known magnet or with a U, 83 quadrupole couplings lay typically 10% from the measured ones, but small ones can be far off, and in four salts with nearly degenerate d orbitals Fe's Mössbauer splittings were mostly 1.6 to 3 times too large."}, "notes": ["The gradients are for atoms at rest. Vzz is the tensor's principal value of largest size. A coupling is the size of eQVzz/h, for the isotope's tabulated quadrupole moment Q (Stone, IAEA, INDC(NDS)-0833, 2021). A site's number counts its element's sites in the structure's order.", "The gradient at Ni is less sure than the known error says. In our repeats of gradients over 0.3 × 10²¹ V/m² that passed our other checks, our DFT code's and VASP's sizes differed by over a quarter at 17 of 48 sites of Ni and 12 of 44 of Ir, against 4% of all others.", "The gradients are those of the magnetic state, whose order, uneven filling of the orbitals or slight distortion can give a site a gradient or an asymmetry that the structure's symmetry forbids. Where it makes a site's atoms differ, the largest is given. An NQR line leaves out the hyperfine field of that order, which would split it.", "The remaining notes are on the crystal's structure and ground state.", "r²SCAN puts the magnetic metals Cr, Fe and Co too low in energy beside many of their compounds, so one that has been made can seem unstable, most of all where that element is among its competing phases.", "r²SCAN can give a metal moments that are too large, or that the real one lacks, and can choose the wrong order.", "r²SCAN's large moments on Cr made several metals' volumes over 5% too large in our tests."], "caution": "Some of these results are doubtful; see the notes after them.", "structure": {"cell": {"a": 3.82, "b": 7.3, "c": 11.444}, "sites": [["Cr", "2a", 0, 0, 0], ["Cr", "4i", 0, 0, 0.3332], ["Cr", "4j", 0.5, 0, 0.1628], ["Ni", "2d", 0.5, 0, 0.5], ["Rh", "4h", 0, 0.2426, 0.5], ["Rh", "8l", 0, 0.2546, 0.1653]], "relaxed_in": "r²SCAN", "starting_structure": "a calculated one from the Alexandria database"}, "values": {"sites": {"Cr1": {"Vzz_1e21_V_per_m2": -0.85, "asymmetry": 0.65, "Vzz_axis": "along b", "isotope": "53Cr", "quadrupole_coupling_size_MHz": 3.08, "highest_NQR_line_MHz": 1.64}, "Cr2": {"Vzz_1e21_V_per_m2": -1.05, "asymmetry": 0.24, "Vzz_axis": "along b", "isotope": "53Cr", "quadrupole_coupling_size_MHz": 3.82, "highest_NQR_line_MHz": 1.93}, "Cr3": {"Vzz_1e21_V_per_m2": -0.74, "asymmetry": 0.1, "Vzz_axis": "along b", "isotope": "53Cr", "quadrupole_coupling_size_MHz": 2.69, "highest_NQR_line_MHz": 1.35}, "Ni": {"Vzz_1e21_V_per_m2": 1.32, "asymmetry": 0.77, "isotope": "61Ni", "quadrupole_coupling_size_MHz": 5.17, "highest_NQR_line_MHz": 2.83}, "Rh1": {"Vzz_1e21_V_per_m2": -2.88, "asymmetry": 0.84}, "Rh2": {"Vzz_1e21_V_per_m2": 2.94, "asymmetry": 0.42}}}, "ground_state": {"method": "r²SCAN", "program": "our DFT code", "energy_above_hull_meV_per_atom": 15, "magnetic_order": "antiferromagnetic"}, "notes_on_the_results": {"notes": ["By Löwdin's projections, Cr1's d orbitals hold 4.95 electrons, and dxy + dx²−y² − (dxz + dyz)/2 − dz² is +0.06, with z along the axis of Vzz; Cr2's d orbitals hold 4.97 electrons, and dxy + dx²−y² − (dxz + dyz)/2 − dz² is 0.00, with z along the axis of Vzz; Cr3's d orbitals hold 4.94 electrons, and dxy + dx²−y² − (dxz + dyz)/2 − dz² is +0.06, with z along the axis of Vzz. These counts move charge from anions to cations, so they compare only between sites with like neighbours, and to about 0.03 electron. A positive imbalance makes Vzz more positive, but uneven p orbitals, which aren't counted, often outweigh it.", "At Ni, Rh1 and Rh2, a coarser mesh of k-points may change the gradient by up to a quarter, or by 0.04 × 10²¹ V/m² where it is small.", "Where the asymmetry is near 1, Vzz's sign and axis say little."]}, "run_times": {"this_property": ["Our DFT code, r²SCAN single point with electric field gradients, 2 runs (24 atoms, spin-polarised): 1.9 min (270 k-points) and 3.8 min (576 k-points) on 16 vCPUs (Intel Xeon).", "Our DFT code, r²SCAN single point (24 atoms, 270 k-points, spin-polarised): 2.2 min on 16 vCPUs (Intel Xeon).", "Together these used 2.1 vCPU-hours."]}}